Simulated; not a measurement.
{"formula": "Er2Fe2Si2C", "space_group": "C2/m", "property": "surface energy and work function", "of": {"face": "(1 0 0)", "terminations": ["Er, with C at 0.48 Å beneath it as cut", "Si, with Fe at 0.36 Å beneath it as cut"]}, "method": {"name": "r²SCAN on a slab", "program": "our DFT code", "known_error": "In our r²SCAN tests on four faces of Fe and Ni, work functions were 0.25 to 1.0 eV too low, and Fe's mean surface energy matched measurement; other magnets' are untested."}, "notes": ["The slab was started in the crystal's magnetic order, and no other was tried at the face.", "The surface stress is rough: in our test on one face of a metal, it went from 0.8 to 1.9 N/m with the mesh and the thickness.", "The moments are sizes, for each element's outermost atoms, however deep those lie. Each is within a sphere whose radius is about 0.4 of its atom's shortest bond, so a change in that bond at the face changes the value by that alone.", "The cut breaks 22.9 Er–Fe (2.99 to 3.21 Å), 19.1 Er–Si (2.99 to 3.02 Å), 3.8 Er–Er (3.66 Å), 3.8 Fe–C (1.79 Å) and 3.8 Si–Si (2.64 Å) bonds per nm², for the two new faces together.", "The slab's two sides differ, so its energy and stress are their means, and any pair of numbers is in the order of the terminations.", "The slab is bare and stoichiometric. A learned potential (PET-OMat) chose its cut and starting positions, from which r²SCAN relaxed it, with its middle held. A reconstruction may have been missed, and no other thickness was tried.", "The remaining notes are on the crystal's structure and ground state.", "Er is calculated as trivalent, with its 4f electrons held in the core, so their moment and levels are left out. Its PAW file is pslibrary's, regenerated with an added f projector that was set by agreement with VASP.", "r²SCAN can give a metal moments that are too large, or that the real one lacks, and can choose the wrong order."], "caution": "The crystal's structure or ground state is in some doubt; see the notes after the results.", "structure": {"cell": {"a": 10.488, "b": 3.898, "c": 6.713, "beta": 129.24}, "sites": [["Er", "4i", 0.4414, 0, 0.1746], ["Fe", "4i", 0.202, 0, 0.3046], ["Si", "4i", 0.1572, 0, 0.6046], ["C", "2a", 0, 0, 0]], "relaxed_in": "r²SCAN", "starting_structure": "a calculated one from the Materials Project", "slab": {"atoms": 42, "thickness_A": 12.2, "surface_cell": {"a": 6.71, "b": 7.8, "gamma": 89.9}}}, "values": {"mean_surface_energy_J_per_m2": 2.08, "work_function_eV": [2.87, 4.54], "mean_tensile_surface_stress_averaged_over_directions_N_per_m": 0.6, "outer_atoms_move_out_from_slab_middle_A": [{"Er": -0.12}, {"Si": -0.15}], "moment_within_spheres_of_topmost_atoms_μB": [{"Fe": 1.82}, {"Fe": 2.26}], "their_moment_within_spheres_in_the_crystal_μB": [{"Fe": 1.36}, {"Fe": 1.36}]}, "ground_state": {"method": "r²SCAN", "program": "our DFT code", "energy_above_hull_meV_per_atom": 0, "magnetic_order_without_4f_moments": "antiferromagnetic"}, "notes_on_the_results": {"notes": ["Another cut of this face gives 2.15 J/m², as the mean of its two sides.", "Another cut of this face gives 2.24 J/m².", "The remaining notes are on the crystal's structure and ground state.", "In its magnetic order, a distortion shifts atoms by up to 0.01 Å, which is averaged out in the structure that is given."]}, "run_times": {"this_property": ["The learned potential PET-OMat, first guess at the structure, which DFT may not use (14 atoms): 7 s on 4 vCPUs (Intel Xeon).", "The learned potential PET-OMat, screening and relaxations of candidate slabs, 4 runs: from 60 s (at most 96 atoms, 1 face) to 3.1 min (at most 96 atoms, 14 faces) on 16 vCPUs (AMD EPYC), summing to 6.9 min.", "Our DFT code, r²SCAN relaxation in a fixed cell, 5 runs (spin-polarised, cell with vacuum): from 61 s (28 atoms, 35 k-points, 5 steps) to 12 min (84 atoms, 15 k-points, 9 steps) on 16 vCPUs (AMD EPYC), summing to 22 min.", "Our DFT code, r²SCAN single point, 9 runs (spin-polarised): from 80 s (14 atoms, 910 k-points) to 23 min (84 atoms, 35 k-points, cell with vacuum) on 16 vCPUs (AMD EPYC), summing to 46 min.", "Together these used 20 vCPU-hours.", "These runs were for 5 cuts of its faces together."]}}